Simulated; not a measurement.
{"formula": "MgFe2(PO4)2", "space_group": "P1", "property": "Bader charges", "method": {"name": "r²SCAN+U (U = 2.5 eV on Fe), with Bader's analysis of the density", "program": "our DFT code", "known_error": "In our tests on over 100 crystals, our DFT code's and VASP's mean charges of an element differed by 0.01 e in the median, and by about 0.3 e at most, in perchlorates, where our DFT code's match a calculation with all the electrons."}, "notes": ["Sites are numbered by element in the order of the structure's list, and are given only where an element's atoms differ by 0.05 e or more.", "A Bader charge is not an oxidation state: in a salt it's usually smaller, and in an alloy it also counts how the atoms share the space.", "Our own script averages the atoms' charges, and gives any maximum of the density on a bond between two like atoms of a non-metal or metalloid to those atoms.", "The remaining notes are on the crystal's structure and ground state.", "In our tests on oxides, the gap in r²SCAN with a U missed measured ones by 0.5 eV on average, and was about as often too wide as too narrow.", "r²SCAN+U can choose the wrong magnetic order, or give one to a crystal that really has none."], "values": {"mean_charges_e": {"Mg": 1.78, "Fe": 1.52, "P": 3.88, "O": -1.57}, "charges_of_unlike_sites_e": {"O1": -1.58, "O2": -1.6, "O3": -1.6, "O4": -1.56, "O5": -1.54, "O6": -1.58, "O7": -1.6, "O8": -1.54}, "mean_basin_volumes_Å3": {"Mg": 5.2, "Fe": 10.7, "P": 2.7, "O": 14.6}}, "structure": {"cell": {"a": 4.986, "b": 5.132, "c": 6.54, "alpha": 74.91, "beta": 87.43, "gamma": 67.2}, "sites": [["Mg", "1a", 0, 0, 0], ["Fe", "1a", 0.2293, 0.2887, 0.3586], ["Fe", "1a", 0.6544, 0.7954, 0.747], ["P", "1a", 0.3198, 0.4079, 0.8433], ["P", "1a", 0.5993, 0.6791, 0.2756], ["O", "1a", 0.1148, 0.7362, 0.7689], ["O", "1a", 0.1995, 0.2625, 0.0402], ["O", "1a", 0.3011, 0.6762, 0.2246], ["O", "1a", 0.333, 0.2319, 0.6812], ["O", "1a", 0.5612, 0.8789, 0.4261], ["O", "1a", 0.6327, 0.3889, 0.8812], ["O", "1a", 0.7178, 0.8057, 0.0682], ["O", "1a", 0.8104, 0.3692, 0.3843]], "relaxed_in": "r²SCAN+U (U = 2.5 eV on Fe)", "starting_structure": "a calculated one from the Materials Project"}, "ground_state": {"method": "r²SCAN+U", "program": "our DFT code", "energy_above_hull_meV_per_atom": 37, "magnetic_order": "antiferromagnetic"}, "run_times": {"this_property": ["Our DFT code, r²SCAN+U single point with Bader charges (26 atoms, 140 k-points, spin-polarised): 2.6 min on 16 vCPUs (AMD EPYC)."]}}